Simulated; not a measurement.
{"formula": "Sc6WO12", "space_group": "R-3", "property": "point defect", "of": {"defect": "interstitial H"}, "method": {"name": "HSE06 supercell at one k-point, with the atoms held where r²SCAN left them after a search in PBEsol, and corrected for its size", "program": "VASP 6.6.1, with our DFT code for the band gap and the permittivities, and pydefect 0.10.1 for the correction", "known_error": "This sort of defect wasn't checked systematically, but donors' levels deeper than 0.1 eV were 0.3 eV from measured ones on average, and anion vacancies' 0.5 eV."}, "notes": ["Charges from +1 to −1 were calculated, in a supercell of 114 atoms whose images lie 11.1 Å apart. There, at one mean-value k-point, away from Γ, VASP relaxed twelve defect structures with PBEsol, and then, with r²SCAN, the best at each charge that the defect held. A relaxation stops, often at its first step in the second functional, once it is predicted to gain under 4 meV more in the first or 8 meV in the second, and that gain is counted. One that runs out of steps may have up to 50 meV left. The size correction (after Kumagai and Oba) uses a static permittivity of 23 to 34 by axis.", "Only its likeliest places were calculated, so a lower one may have been missed. Only the nearest neighbours are listed, so longer bonds may be left out.", "The remaining notes are on the crystal's structure and ground state.", "In a wide-gap oxide of Ti, V, Nb, Ta, Mo or W, the gap in r²SCAN is typically 0 to 15% below the measured edge of absorption, by our tests."], "caution": "Some of these results are doubtful; see the notes after them.", "structure": {"cell": {"a": 9.242, "c": 8.728}, "sites": [["Sc", "18f", 0.0331, 0.2498, 0.639], ["W", "3a", 0, 0, 0], ["O", "18f", 0.0243, 0.1848, 0.8796], ["O", "18f", 0.0242, 0.2169, 0.3945]], "relaxed_in": "r²SCAN", "starting_structure": "a calculated one from the Materials Cloud three-dimensional crystals database, as copied in the data set Massive Atomic Diversity"}, "values": {"host_band_gap_eV": 4.66, "stable_charges": [1, 0, -1], "transition_levels": [{"charges": "+1/0", "above_valence_band_eV": 3.81, "below_conduction_band_eV": 0.85}, {"charges": "0/-1", "above_valence_band_eV": 3.88, "below_conduction_band_eV": 0.78}]}, "ground_state": {"method": "r²SCAN", "program": "our DFT code", "energy_above_hull_meV_per_atom": 0, "magnetic_order": "none"}, "notes_on_the_results": {"notes": ["VASP then ran HSE06 on three of the defect's structures and on the perfect cell, with the atoms held. Those are the states that were stable in r²SCAN or might become so, and the hybrid hasn't tested any other charge. The valence-band top is the perfect cell's highest level, moved by r²SCAN's step from its k-point to the true top, and the gap of 4.7 eV is HSE06's by our DFT code. These values leave out spin–orbit coupling, which narrows the ground state's gap by 0.07 eV.", "As the Fermi level rises through the gap, the defect's charge goes from +1 to 0, then −1. (+1/0) lies 3.81 eV above the valence-band top and 0.85 eV below the conduction-band bottom. (0/−1) lies 3.88 eV above the valence-band top and 0.78 eV below the conduction-band bottom.", "Counting from the valence-band top, the study from r²SCAN's energies, in the same gap, has (+1/0) at 3.68 eV; (0/−1) unsettled at 3.72 eV. That study's energy at a charge of 0 isn't plain r²SCAN's, whose self-interaction tends to spread a carrier. The trapped electron's energy is taken from its orbital, as calculated in the same structure without that carrier.", "At a charge of +1, it has 1 O at 0.99 Å. At a charge of 0, with one unpaired electron and 86% of the atoms' spin on one W, it has 1 O at 0.99 Å. At a charge of −1, it has 1 W at 1.68 Å.", "With self-interaction taken out, the study in r²SCAN traps an electron 0.98 eV from the conduction-band bottom, at a charge of 0. Methods can differ by half an eV or more on such a carrier, even on one structure.", "The charge 0 is stable by only 0.03 eV, which is within this method's error, so it may not be stable at all. In the study in r²SCAN, the last electron at a charge of −1 is bound hardly more deeply, if at all, than one that traps itself in the perfect crystal, which gains 0.81 eV with its self-interaction avoided. So it may belong or pass to the host, and that charge may not be stable. In such a compound of W, HSE06's gap may be too wide as well as too narrow, and the levels' depths err with it."]}, "run_times": {"this_property": ["Our DFT code, HSE06 single point with band energies (19 atoms, 3×3×3 k-mesh, bands at 6 k-points): 71 s on 16 vCPUs (AMD EPYC).", "Our DFT code, r²SCAN single point with band energies (19 atoms, 100 k-points, bands at 4 k-points): 12 s on 4 vCPUs (AMD EPYC).", "Our DFT code, r²SCAN DFPT Γ-point phonons, permittivity and Born charges with their ground state (19 atoms, 54 k-points, further k-points of its own for the field's response): 31 s on 16 vCPUs (AMD EPYC).", "pydefect, finite-size charge corrections, 18 runs: 2 to 5 s each on 4 vCPUs, summing to 66 s.", "Its runs, timed or not, include those on the perfect crystal, and the semilocal search for the defect's structures."]}}